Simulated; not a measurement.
{"formula": "C32H28N4NiO8", "space_group": "P-1", "property": "orbital make-up of the electronic states", "method": {"name": "r²SCAN+rVV10, with Löwdin's projections of the states", "program": "our DFT code", "known_error": "In our tests on 61 crystals, our DFT code and VASP agreed within 0.05 eV on a centre and 1 point on a share nine times in ten, but another choice of orbitals often changes a share by 10 to 60% of itself, and typically moves a centre by 0.1 eV, or by 0.3 for an early metal's d and 0.7 for a metal's p."}, "notes": ["Our DFT code projects the states on free atoms' orbitals, made orthogonal by Löwdin's method, and our own script averages over energy, so counts and shares are approximate.", "A shell's centre is the mean energy of the middle 80% of its filled states, over all its element's atoms, and its marks are the means around their 10% and 90% points. Its count includes its share of the bonds, so a formally empty shell has one too.", "Energies are from the valence-band top, and states are counted down to −12 eV. A shell may have gaps between its marks, so its centre is a mean and needn't be a level. Weight in a distant band can pull a mark far out, and the centre too.", "The shares of the highest filled and the lowest empty state are means over any states that are degenerate with them. Those within 0.3 eV can differ, since a flatter band nearby can outweigh that state.", "The rest of the states lies in shells that aren't named, such as most elements' outer s, or in no orbital, as between the atoms. Most metals' empty p shells aren't projected on, so their neighbours' counts and shares take in part of that weight.", "The remaining notes are on the crystal's structure and ground state.", "Without a U, the gap in r²SCAN+rVV10 of a compound with moments on an open d shell can be several times too narrow.", "r²SCAN+rVV10 can choose the wrong magnetic order, or give one to a crystal that really has none."], "caution": "Some of these results are doubtful; see the notes after them.", "values": {"filled_shells": {"N 2p": {"electrons_per_atom": 3.6, "centre_eV": -5.54, "lower_mark_eV": -10.5, "upper_mark_eV": -1.7}, "H 1s": {"electrons_per_atom": 0.6, "centre_eV": -6.69, "lower_mark_eV": -10.4, "upper_mark_eV": -3.7}, "Ni 3d": {"electrons_per_atom": 8.3, "centre_eV": -1.41, "lower_mark_eV": -4.4, "upper_mark_eV": -0.3}, "C 2p": {"electrons_per_atom": 2.7, "centre_eV": -5.6, "lower_mark_eV": -10.1, "upper_mark_eV": -1.9}, "O 2p": {"electrons_per_atom": 4.8, "centre_eV": -4.11, "lower_mark_eV": -8.0, "upper_mark_eV": -1.5}}, "shares_within_0.3_eV_of_the_valence_band_top_percent": {"Ni 3d": 39, "O 2p": 22, "N 2p": 21, "C 2p": 7, "H 1s": 2, "the rest": 9}, "shares_within_0.3_eV_of_the_conduction_band_bottom_percent": {"C 2p": 82, "N 2p": 7, "O 2p": 6, "H 1s": 1, "the rest": 4}, "shares_of_the_highest_filled_state_percent": {"Ni 3d": 39, "O 2p": 22, "N 2p": 21, "C 2p": 7, "H 1s": 2, "the rest": 8}, "shares_of_the_lowest_empty_state_percent": {"C 2p": 85, "O 2p": 5, "N 2p": 4, "H 1s": 1, "the rest": 4}, "other_spins_edge_below_the_valence_band_top_eV": 0.34, "other_spins_edge_above_the_conduction_band_bottom_eV": 0.0, "top_and_bottom_have_opposite_spins": false}, "structure": {"cell": {"a": 7.457, "b": 10.567, "c": 10.661, "alpha": 61.64, "beta": 88.8, "gamma": 74.69}, "sites": [["N", "2i", 0.0626, 0.697, 0.6409], ["N", "2i", 0.1126, 0.1697, 0.8667], ["H", "2i", 0.0817, 0.3781, 0.4606], ["H", "2i", 0.0641, 0.7163, 0.7264], ["H", "2i", 0.139, 0.664, 0.2084], ["H", "2i", 0.0755, 0.9441, 0.6506], ["H", "2i", 0.1561, 0.3977, 0.2953], ["H", "2i", 0.1711, 0.8852, 0.2617], ["H", "2i", 0.1807, 0.4695, 0.0111], ["H", "2i", 0.1244, 0.0632, 0.1654], ["H", "2i", 0.2525, 0.1105, 0.6471], ["H", "2i", 0.3545, 0.4822, 0.6834], ["H", "2i", 0.3742, 0.0175, 0.9306], ["H", "2i", 0.4587, 0.2504, 0.0729], ["H", "2i", 0.4713, 0.7922, 0.4185], ["H", "2i", 0.4574, 0.7882, 0.1839], ["Ni", "1a", 0, 0, 0], ["C", "2i", 0.0332, 0.4086, 0.351], ["C", "2i", 0.0118, 0.3138, 0.7936], ["C", "2i", 0.0913, 0.431, 0.7252], ["C", "2i", 0.1588, 0.7574, 0.5307], ["C", "2i", 0.1773, 0.7543, 0.9336], ["C", "2i", 0.2036, 0.9464, 0.6012], ["C", "2i", 0.2649, 0.8562, 0.5355], ["C", "2i", 0.2856, 0.3947, 0.7325], ["C", "2i", 0.2995, 0.1359, 0.8717], ["C", "2i", 0.3023, 0.0396, 0.5989], ["C", "2i", 0.3207, 0.4825, 0.0063], ["C", "2i", 0.3442, 0.6233, 0.9654], ["C", "2i", 0.3911, 0.245, 0.806], ["C", "2i", 0.4258, 0.8608, 0.4696], ["C", "2i", 0.4684, 0.0459, 0.5329], ["C", "2i", 0.4757, 0.3599, 0.0409], ["O", "2i", 0.0247, 0.7616, 0.8775], ["O", "2i", 0.1804, 0.9664, 0.1668], ["O", "2i", 0.1626, 0.731, 0.4285], ["O", "2i", 0.2023, 0.8481, 0.9681]], "relaxed_in": "r²SCAN+rVV10", "starting_structure": "a measured one from the Crystallography Open Database"}, "ground_state": {"method": "r²SCAN+rVV10", "program": "our DFT code", "energy_above_hull_meV_per_atom": 162, "magnetic_order": "ferromagnetic", "kind_of_order_is_decided_in_this_method": false}, "notes_on_the_results": {"notes": ["What a shell has below the lowest energy that is counted, as in the 2s bands of N, O and F, is left out, so its count can be short. That limit may run through a band here, so the marks and centres of N 2p, H 1s and C 2p may depend on it.", "The remaining notes are on the crystal's structure and ground state.", "Its volume ends 6% smaller than in the measured structure from which it began. The calculation leaves out thermal and zero-point expansion.", "The magnetic order is undecided, since the lowest states are too close to rank with confidence. The spins lie 7.5 Å or more apart and hardly couple, so they would be paramagnetic at all but the lowest temperatures."]}, "run_times": {"this_property": ["Our DFT code, r²SCAN+rVV10 single point with density of states (73 atoms, 36 k-points, 336-point k-mesh for the density of states, spin-polarised): 7.0 min on 16 vCPUs (AMD EPYC)."]}}